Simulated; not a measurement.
{"formula": "C24H20BNa", "space_group": "I-42m", "property": "electric field gradients and quadrupole couplings", "method": {"name": "r²SCAN+rVV10", "program": "dft", "known_error": "In our tests on 74 crystals, 83 quadrupole couplings of various elements lay typically 10% from the measured ones, and within 25% four times in five, though small ones can be far off."}, "notes": ["The gradients are for atoms at rest. Vzz is the tensor's principal value of largest size. A coupling is the size of eQVzz/h, for the isotope's tabulated quadrupole moment Q (Stone, IAEA, INDC(NDS)-0833, 2021). A site's number counts its element's sites in the structure's order.", "Our tests had no ²H. Where water or a CH₃, NH₃ or NH₄ group turns, a measured coupling is an average, and can be far smaller.", "The remaining notes are on the crystal's structure and ground state.", "The gap in r²SCAN+rVV10 is typically 20 to 30% too narrow, by our tests."], "values": {"sites": {"Na": {"Vzz_1e21_V_per_m2": -0.73, "asymmetry": 0.0, "isotope": "23Na", "quadrupole_coupling_size_MHz": 1.84, "highest_NQR_line_MHz": 0.921}, "B": {"Vzz_1e21_V_per_m2": 0.089, "asymmetry": 0.0, "Vzz_axis": "along c", "isotope": "11B", "quadrupole_coupling_size_MHz": 0.087, "highest_NQR_line_MHz": 0.044}, "C1": {"Vzz_1e21_V_per_m2": 4.43, "asymmetry": 0.5}, "C2": {"Vzz_1e21_V_per_m2": 2.98, "asymmetry": 0.04}, "C3": {"Vzz_1e21_V_per_m2": 2.9, "asymmetry": 0.13}, "C4": {"Vzz_1e21_V_per_m2": 3.02, "asymmetry": 0.27}, "H1": {"Vzz_1e21_V_per_m2": 2.86, "asymmetry": 0.06, "isotope": "2H", "quadrupole_coupling_size_MHz": 0.198, "highest_NQR_line_MHz": 0.151}, "H2": {"Vzz_1e21_V_per_m2": 2.85, "asymmetry": 0.06, "isotope": "2H", "quadrupole_coupling_size_MHz": 0.197, "highest_NQR_line_MHz": 0.151}, "H3": {"Vzz_1e21_V_per_m2": 2.91, "asymmetry": 0.05, "isotope": "2H", "quadrupole_coupling_size_MHz": 0.201, "highest_NQR_line_MHz": 0.154}}}, "structure": {"cell": {"a": 11.332, "c": 7.126}, "sites": [["Na", "2a", 0, 0, 0], ["B", "2b", 0, 0, 0.5], ["C", "8i", 0.0804, 0.0804, 0.3584], ["C", "8i", 0.2149, 0.2149, 0.0976], ["C", "16j", 0.0402, 0.1891, 0.2876], ["C", "16j", 0.1063, 0.2557, 0.1613], ["H", "8i", 0.2337, 0.2337, 0.499], ["H", "16j", 0.0445, 0.2231, 0.6661], ["H", "16j", 0.0732, 0.3401, 0.1123]], "relaxed_in": "r²SCAN+rVV10", "starting_structure": "a measured one from the Crystallography Open Database"}, "ground_state": {"method": "r²SCAN+rVV10", "program": "dft", "energy_above_hull_meV_per_atom": 142, "magnetic_order": "none"}, "notes_on_the_results": {"notes": ["By Löwdin's projections, B's p orbital along the axis of Vzz holds 0.77 electrons, and the two across it 0.77 each on average. These counts move charge from anions to cations, so they compare only between sites with like neighbours, and to about 0.03 electron. In our tests an imbalance of under 0.2 electron followed the gradient poorly.", "The remaining notes are on the crystal's structure and ground state.", "Its volume ends 7% smaller than in the measured structure from which it began. The calculation leaves out thermal and zero-point expansion."]}, "run_times": {"this_property": ["r²SCAN+rVV10 single point with electric field gradients (46 atoms, 96 k-points): 15 s on 16 vCPUs (AMD EPYC).", "r²SCAN+rVV10 single point (46 atoms, 96 k-points): 21 s on 16 vCPUs (AMD EPYC).", "Together these used 9.6 vCPU-minutes."]}}